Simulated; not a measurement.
{"step": "Ni(CH2CHCH2)(Cp)* → Ni(CH2CHCH)(Cp)* + H*", "covered_by": "Ni*, 24 in the cell, or 22.9 a nm²", "abbreviations": {"Cp": "cyclopentadienyl, C5H5"}, "face": "δ-Ni₂Si(100)", "about": "Part of a network of reactions for the thermal atomic layer deposition of Ni2Si on itself. The slab was cut from the crystal at rev-vdW-DF2's lattice (a = 5.016, b = 3.715, c = 7.040 Å), and is 6.9 Å thick, with its lowest 44% of atoms held and Ni outermost. In rev-vdW-DF2 it had the lowest surface energy, by only 1 to 3%, of 57 endings of 9 low-index faces that aren't polar, each in its smallest cell, at chemical potentials midway between those of the film's equilibria with its two neighbouring solids. In rev-vdW-DF2's tests of this slab with Cl, CO and an adatom, a finer k-mesh than the energies' moved an energy of adsorption by up to 0.007 eV (0.5%), a wider cell (where the site was the same) by 0.009 eV (0.7%), and more held layers by 0.07 eV (5.0%), where the percentages are of those energies' mean size. The film is taken to be this form of the crystal, though it may grow in another, or be amorphous.", "method": "Plane-wave PAW DFT in our DFT code. rev-vdW-DF2 made the structures and vibrations, from starts that learned potentials proposed, and r²SCAN+rVV10, optB88-vdW and RPBE are single points on those structures. optB88-vdW is close kin to rev-vdW-DF2, so their agreement shows little. RPBE has no dispersion, so it binds large fragments too weakly, to the slab and to each other. A star marks what is adsorbed. Energies are electronic, with no zero-point energy unless they say so. PET-MAD ran with D3 dispersion. The slab is Ni48Si24, with its lowest 32 atoms held, in a cell of 1.05 nm² by 25 Å, with a dipole correction. Its k-mesh is 2×2 shifted for structures and 3×3 for energies, which are extrapolated from a Gaussian smearing of 0.2 eV. Each energy had a search for lower electronic states. rev-vdW-DF2's also tested for a magnet, and the other methods have spin only where it found one. In a bond or a structure the slab's atoms are marked (s) and the layer's (l), and z is from the slab's highest atom under the layer alone. Atoms count as bonded within 1.22 times the sum of their covalent radii plus 0.1 Å, and hollows of different stacking aren't told apart. Wavenumbers are with the slab held still, so by the reduced mass the stretch of a bond to one of its atoms is too low, by up to about half where that atom is much the lighter. The layer is held still too, so the stretch of a heavy atom's bond to one of its light atoms can be several times too low. The layer serves as the surface. Its atoms stay near their places in the lowest arrangement found in which all touch the slab, and none of the slab's moves by over about 1.8 Å. Each energy is taken against that layer alone. Whatever the equation names is added to the whole layer. Whether such a layer would form, or last at a process's temperature, isn't tested here. Each reactant and product is at its lowest found, in a cell of its own with the whole layer.", "the_layer_alone_in_rev-vdW-DF2": {"copies_by_their_bonds": {"Ni to 1 Ni": 8, "Ni to 3 Ni and 2 Si": 4, "Ni to 3 Ni": 4, "Ni to 1 Ni and 1 Si": 4, "Ni to 4 Ni and 1 Si": 4}, "contacts_of_bonding_length_between_copies": {"Ni–Ni": 72}}, "search": "The learned potential PET-MAD began 18 scans and 40 guesses with the bonds half made, and refined the lowest. DFT tried 2 of its lowest paths, and a lower one may exist. Moves between sites are taken to be faster than the step.", "known_errors": ["Against 15 barriers of small molecules on Ru, Rh, Ir and NiAl, derived from measurements (three are those of functionals that match molecular beams, one of them RPBE), the mean absolute error was 0.41 eV (46% of the mean size) in rev-vdW-DF2, 0.50 (55%) in r²SCAN+rVV10, 0.35 (39%) in optB88-vdW and 0.16 (18%) in RPBE. On average rev-vdW-DF2 put the 7 from the gas 0.56 eV (77%) too low, the 5 splittings on the surface 0.29 eV (31%) too low and the 3 recombinations 0.28 eV (22%) too high. In rev-vdW-DF2, 29 differences between them of over 0.2 eV (0.87 on average) were 58% off, and 86% had the right sign. So rev-vdW-DF2 missed our pass mark (0.2 eV and 25%, with differences under 50% off and 85% right in sign). RPBE met it. Trends between faces are barely tested. No measured case had a halogen, a precursor or a large ligand, or was on Mo or a silicide.", "In all 26 whole reactions that were checked against tabulated enthalpies (of metal halides, carbonyls and RuO₄), all four methods put the way from the gaseous precursor to the film too far uphill, by a mean 1.6 to 1.9 eV a molecule (47% to 57% of the mean size). Their spread doesn't show this error, and how it's shared among the steps is unknown.", "That check is of clean faces. Among spectators only two values were checked, water's binding among O on Ru and CO's barrier to burning among O on Rh (with 0.44 of a layer, against the measured 0.5), and the mean absolute error was 0.18 eV (20% of the mean size) in rev-vdW-DF2, 0.33 (37%) in r²SCAN+rVV10, 0.18 (21%) in optB88-vdW and 0.27 (30%) in RPBE. These are too few for a pass.", "A lower arrangement may exist. A fragment that is no step's reactant has seldom had such a start.", "Of 161 random states and tops on covered faces, a search twice as long from another seed found one lower by over 0.1 eV for 29 (18%), by 1.12 eV at most, and only a higher one for 25. It found one for 1 of the 2 that had none.", "In 14 random cases with no spin in the narrower cells, VASP's r²SCAN+rVV10 gave the saddles' heights over their two ends within 0.008 eV of this program's on average (1.0% of their mean size), and 0.04 eV at worst."], "outcome": "The top is a saddle that was converged on DFT's forces, with a negative curvature along its mode. DFT relaxations from its two sides gave the structures before and after it. Those could stop at 0.05 eV/Å, so either may be a shelf and no true minimum.", "top_above_the_reactants_eV": {"covered": {"rev-vdW-DF2": 0.41, "r²SCAN+rVV10": 0.4, "optB88-vdW": 0.52, "RPBE": 0.56, "range": "0.16 eV, 34% of their mean size (0.12 eV without RPBE)"}, "clean": {"rev-vdW-DF2": 0.45, "r²SCAN+rVV10": 0.44, "optB88-vdW": 0.53, "RPBE": 0.53}}, "top_above_the_free_molecule_eV": {"covered": {"rev-vdW-DF2": -3.56, "r²SCAN+rVV10": -3.65, "optB88-vdW": -3.31, "RPBE": -1.09, "range": "2.56 eV, 88% of their mean size (0.34 eV without RPBE)", "signs": "agree"}, "clean": {"rev-vdW-DF2": -2.8, "r²SCAN+rVV10": -3.12, "optB88-vdW": -2.57, "RPBE": -0.76}}, "rise_of_the_top_from_the_clean_face_eV": {"rev-vdW-DF2": -0.76, "r²SCAN+rVV10": -0.52, "optB88-vdW": -0.74, "RPBE": -0.33, "range": "0.43 eV, 73% of their mean size (0.24 eV without RPBE)", "signs": "agree"}, "rates": {"about": "By transition-state theory, at kT/h over the highest in free energy of the top and the two sides, with no tunnelling, diffusion or count of equivalent paths. Where two fragments meet, a constant is per site, and is to be multiplied by both coverages. The adsorbate's atoms vibrate harmonically on a rigid slab, with imaginary modes and those under 50 cm⁻¹ raised to that, which understates the entropy of what is loosely bound. They leave out the layer's own vibrations and the entropy of its arrangements. The products apart have no energy here, so no rise to them is counted.", "°C": [200, 300, 400], "forward": {"rev-vdW-DF2_zero_point_change_to_the_top_eV": -0.16, "rev-vdW-DF2_prefactor_over_the_top_at_300_°C_per_s": "2.5e+12", "log10_rate_constant_per_s": {"rev-vdW-DF2": [9.8, 10.2, 10.6], "r²SCAN+rVV10": [9.8, 10.3, 10.7], "optB88-vdW": [8.5, 9.2, 9.7], "RPBE": [8.2, 8.9, 9.5], "range": [1.6, 1.4, 1.2], "range_without_RPBE": [1.3, 1.1, 1.0]}}, "from_the_gas": {"about": "Of an ideal gas that is trapped at every collision, and then either leaves or takes this step, on 15 sites a nm².", "collisions_per_site_and_s_at_10_Pa": [6300.0, 5700.0, 5300.0], "log10_chance_per_collision": {"rev-vdW-DF2": [0.0, 0.0, 0.0], "r²SCAN+rVV10": [0.0, 0.0, 0.0], "optB88-vdW": [0.0, 0.0, 0.0], "RPBE": [0.0, 0.0, 0.0], "range": [0.0, 0.0, 0.0], "range_without_RPBE": [0.0, 0.0, 0.0]}}}, "in_rev-vdW-DF2": {"apart": {"Ni(CH2CHCH2)(Cp)*": "Ni to 5 Ni; C to 2 Ni (×2); C to 1 Ni (×5)", "H*": "H to 3 Ni"}, "along_the_path": {"before": {"eV_against_the_top_on_the_structures_mesh": -0.16, "parting_C2–H4_Å": 1.18, "bonded": "Ni to 5 Ni; C to 2 Ni (×4); H to 1 Ni (×2); C to 1 Ni (×2)"}, "top": {"eV_against_the_top_on_the_structures_mesh": 0.0, "parting_C2–H4_Å": 1.54, "bonded": "Ni to 5 Ni; C to 2 Ni (×4); H to 1 Ni (×2); C to 1 Ni (×2)"}, "after": {"eV_against_the_top_on_the_structures_mesh": -0.47, "parting_C2–H4_Å": 2.54, "bonded": "Ni to 5 Ni; C to 2 Ni (×4); H to 2 Ni; H to 1 Ni; C to 1 Ni (×2)"}}, "at_the_top": {"bonds_to_the_slab_Å": {"Ni1–Ni(l)": [2.35, 2.4, 2.4, 2.43, 2.43], "C2–Ni(l)": [1.93, 2.0], "H4–Ni(l)": [1.52], "C7–Ni(l)": [2.02, 2.04], "H8–Ni(l)": [1.67], "C10–Ni(l)": [2.04, 2.31], "C12–Ni(l)": [2.02, 2.33], "C14–Ni(l)": [2.05], "C18–Ni(l)": [2.06]}, "own_bonds_Å": {"Ni1–C5": 2.02, "C2–C5": 1.46, "C5–C7": 1.48, "C7–H8": 1.19, "C10–C12": 1.5, "C12–C14": 1.46, "Ni1–C16": 1.99, "C14–C16": 1.45, "C10–C18": 1.47, "C16–C18": 1.45}, "bader_charge_e": -0.77, "bader_charges_e": {"Ni1": 0.28, "C2": -0.27, "C5": -0.1, "C7": -0.25, "C10": -0.17, "C12": -0.17, "C14": -0.13, "C16": -0.12, "C18": -0.13}, "work_function_eV": {"the_layer_alone": 4.95, "with_it": 3.92}, "moment_of_the_cell_μB": {"the_layer_alone": 10.81, "with_it": 6.21}, "wavenumbers_cm-1": "876i 85 88 149 160 167 192 193 250 254 302 323 362 370 429 435 491 512 551 578 678 690 718 722 746 750 773 839 843 895 899 906 940 963 979 1009 1026 1126 1150 1165 1185 1226 1259 1299 1302 1315 1362 1742 2027 2688 2698 2935 2950 2964 3049 3056 3067", "structure_Å": "Ni1 0.00 0.00 3.31; C2 -2.48 -0.70 3.48; H3 -2.98 -0.03 4.19; H4 -3.59 -1.77 3.34; C5 -1.31 -1.34 4.06; H6 -1.18 -1.16 5.14; C7 -0.63 -2.55 3.56; H8 -1.45 -3.41 3.45; H9 0.09 -2.94 4.30; C10 2.74 1.77 3.56; H11 3.80 2.10 3.76; C12 1.68 2.82 3.55; H13 2.01 3.88 3.73; C14 0.54 2.29 4.30; H15 -0.20 2.93 4.79; C16 0.88 0.97 4.80; H17 0.46 0.56 5.72; C18 2.21 0.63 4.32; H19 2.85 -0.10 4.82; Ni(l) 0.16 0.08 0.97; Ni(l) 0.62 -1.96 2.09; Ni(l) -1.93 0.52 1.99; Ni(l) -0.27 2.24 2.42; Ni(l) 2.26 -0.18 2.42; Ni(l) -3.56 -1.15 1.95; Ni(l) -0.91 -3.69 1.89; Ni(l) 3.93 1.50 1.92; Ni(l) 1.35 3.97 1.92"}}, "notes": ["The two faces' tops are bound in unlike ways, so their difference includes a change of path."], "doubts": ["Some of these results are doubtful; see the notes after them."], "notes_on_the_results": {"doubts": ["Ni(CH2CHCH2)(Cp)* has a moment in r²SCAN+rVV10 that differs from rev-vdW-DF2's by over 2 μB, so that energy may include the slab's own magnetism.", "Ni(CH2CHCH2)(Cp)* has a ring that lies on the surface, and holds its Ni by only one carbon, so it's well on the way to splitting.", "In rev-vdW-DF2 2 of 6 starts of Ni(CH2CHCH2)(Cp)* didn't stay as they were. The lowest of those became Ni(Cp)* + CH2CHCH2*, 0.17 eV above the given state, which may be short-lived.", "Ni(CH2CHCH2)(Cp)* on the clean face has a ring that lies on the slab, and holds its Ni by only one carbon, so it's well on the way to splitting.", "H* has a moment in r²SCAN+rVV10 that differs from rev-vdW-DF2's by over 2 μB, so that energy may include the slab's own magnetism.", "The top has a moment in r²SCAN+rVV10 that differs from rev-vdW-DF2's by over 2 μB, so that energy may include the slab's own magnetism.", "The top had the program's warning on its electronic state: unconfirmed state.", "The layer alone has a moment in r²SCAN+rVV10 that differs from rev-vdW-DF2's by over 2 μB, so that energy may include the slab's own magnetism."]}, "run_times": ["a search for a fragment's layers with the learned potential PET-MAD (97 atoms): 2,556 s on 16 vCPUs (AMD EPYC).", "anneals by molecular dynamics, and relaxations with a learned potential, and not DFT (96 atoms): 114 s on one shared H100.", "relaxations with a learned potential, and not DFT (96 atoms): 1 s on one shared H100.", "rev-vdW-DF2 relaxation of a slab in our DFT code, 5 runs (96 atoms): 186 to 462 s each on 16 vCPUs (AMD EPYC).", "rev-vdW-DF2 single point on a slab in our DFT code, with a search for lower electronic states, 3 runs (96 atoms): 377 to 910 s each on 16 vCPUs (AMD EPYC, Intel Xeon).", "a search for a fragment's poses with the learned potential PET-MAD (115 atoms): 1,874 s on 16 vCPUs (AMD EPYC).", "a search for a step's saddles with the learned potential PET-MAD (115 atoms): 1,167 s on 16 vCPUs (Intel Xeon).", "rev-vdW-DF2 search for a saddle and its ends in our DFT code, with the learned potential PET-MAD choosing the steps (115 atoms): 2,030 s on 16 vCPUs (Intel Xeon).", "r²SCAN+rVV10 single point on a slab in our DFT code, with a search for lower electronic states (96 atoms): 1,243 s on 16 vCPUs (Intel Xeon).", "optB88-vdW single point on a slab in our DFT code, with a search for lower electronic states (96 atoms): 943 s on 16 vCPUs (Intel Xeon).", "RPBE single point on a slab in our DFT code, with a search for lower electronic states (96 atoms): 274 s on 16 vCPUs (AMD EPYC).", "rev-vdW-DF2 single point on a slab in our DFT code, with a search for lower electronic states (115 atoms): 443 s on 32 vCPUs (AMD EPYC).", "r²SCAN+rVV10 single point on a slab in our DFT code, with a search for lower electronic states (115 atoms): 767 s on 32 vCPUs (AMD EPYC).", "optB88-vdW single point on a slab in our DFT code, with a search for lower electronic states (115 atoms): 164 s on 32 vCPUs (AMD EPYC).", "RPBE single point on a slab in our DFT code, with a search for lower electronic states (115 atoms): 138 s on 32 vCPUs (AMD EPYC).", "rev-vdW-DF2 force constants of an adsorbate by finite differences in our DFT code, 4 runs (115 atoms): 979 to 2,327 s each on 16 vCPUs (AMD EPYC, Intel Xeon)."]}